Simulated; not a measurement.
{"formula": "AgZrF5", "space_group": "Immm", "property": "elastic stiffness", "method": {"name": "r²SCAN, from the stresses under small strains with the atoms relaxed, at 0 K", "program": "dft", "known_error": "In our tests of r²SCAN on semiconductors and insulators without moments, the bulk modulus was typically 6% from the measured one (167 crystals), and the shear modulus 4%, mostly too high (57)."}, "notes": ["The remaining notes are on the crystal's structure and ground state.", "r²SCAN puts Cu's and Ag's filled d levels too high, so such a compound's gap is typically 1 to 2 eV too narrow, and can close."], "caution": "Some of these results are doubtful; see the notes after them.", "values": {"bulk_modulus_GPa": null, "shear_modulus_GPa": null, "young_modulus_GPa": null, "poisson_ratio": null, "elastically_stable": null, "elastic_constants_GPa": null, "density_g_per_cm3": 3.91}, "structure": {"cell": {"a": 4.164, "b": 6.968, "c": 8.608}, "sites": [["Ag", "2a", 0, 0, 0], ["Zr", "2c", 0.5, 0.5, 0], ["F", "2d", 0.5, 0, 0.5], ["F", "4h", 0, 0.2859, 0.5], ["F", "4i", 0, 0, 0.2701]], "relaxed_in": "r²SCAN", "starting_structure": "a calculated one from the Alexandria database"}, "ground_state": {"method": "r²SCAN", "program": "dft", "energy_above_hull_meV_per_atom": 90, "magnetic_order": "none"}, "notes_on_the_results": {"notes": ["A strain of about 1% moves atoms by up to 0.20 Å, too far for the stresses to be taken as linear in it, so there are no reliable elastic constants. The crystal is very soft along that motion, or unstable. Atoms of the site F3, counting that element's sites in the structure's order, move furthest, one of them roughly along b, under the strain ε₁ = −1%, ε₄ = −1.5% (x along a and y in the plane of a and b).", "A linear fit to the stresses all the same gives, in GPa, C₁₁ = 173, C₁₂ = 18.2, C₁₃ = 10.6, C₂₂ = 45.4, C₂₃ = 21.6, C₃₃ = 120, C₄₄ = −5.8, C₅₅ = 2.7, C₆₆ = 13.5 (atoms relaxed under strains of about 1%, x along a and y in the plane of a and b). By those the crystal would be mechanically unstable, but such a fit can't show that it is. These numbers may be far off, and don't count as results.", "The remaining notes are on the crystal's structure and ground state.", "The crystal's relaxation began in space group C2/c with 14 atoms in the primitive cell, and ended within 0.03 Å of the higher symmetry of space group Immm."]}, "run_times": {"this_property": ["r²SCAN relaxation in a fixed cell for the elastic constants, 6 runs (7 atoms, 192 k-points): from 7 s (3 steps) to 15 s (7 steps) on 16 vCPUs (AMD EPYC), summing to 61 s."]}}